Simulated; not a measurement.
{"formula": "SrBeF4", "space_group": "P2_1/c", "property": "band gap", "method": {"name": "HSE06, without phonons or spin–orbit coupling, but for the values that name the coupling", "program": "dft"}, "values": {"band_gap_eV": 9.99, "gap_type": "direct", "valence_top_at": "Γ", "conduction_bottom_at": "Γ", "least_direct_gap_eV": 9.99, "band_gap_with_spin_orbit_eV": 9.99}, "structure": {"cell": {"a": 5.315, "b": 8.209, "c": 8.572, "beta": 127.76}, "sites": [["Sr", "4e", 0.0357, 0.1907, 0.3334], ["Be", "4e", 0.4318, 0.5475, 0.6835], ["F", "4e", 0.2064, 0.0889, 0.6794], ["F", "4e", 0.2395, 0.6811, 0.528], ["F", "4e", 0.3036, 0.5464, 0.8047], ["F", "4e", 0.4105, 0.1221, 0.1009]], "relaxed_in": "r²SCAN", "starting_structure": "a calculated one from the Materials Project"}, "ground_state": {"method": "r²SCAN", "program": "dft", "energy_above_hull_meV_per_atom": 7, "band_gap_eV": 8.62, "magnetic_order": "none"}, "notes_on_the_results": {"notes": ["Spin–orbit coupling doesn't change the gap in r²SCAN on this structure, and so is taken not to change HSE06's.", "The remaining notes are on the crystal's structure and ground state.", "The crystal lies 7 meV per atom above another structure of this formula, one built by analogy with a form of SrBeH₄, in space group P2_1/c too but with its atoms arranged differently."], "on_the_method": {"known_error": "In our tests on 19 halides to which it gave over 6 eV, HSE06 was 2 eV narrower than the measured gap on average."}}, "run_times": {"this_property": ["HSE06 single point with band energies (24 atoms, 24 k-points, bands at 4 k-points): 20 s on 16 vCPUs (AMD EPYC).", "r²SCAN+SOC single point with band energies (24 atoms, 36 k-points, with a search for the band edges over many further k-points): 18 s on 16 vCPUs (AMD EPYC).", "Together these used 10 vCPU-minutes.", "Of these, the runs added for a study of the band edges with spin–orbit coupling (methods run: r²SCAN+SOC) used 4.8 vCPU-minutes.", "A calculation may also rest on runs that weren't added for it."]}}